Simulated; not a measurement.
{"formula": "K2NdPmTe4", "space_group": "P2/m", "property": "band gap", "method": {"name": "HSE06, without phonons or spin–orbit coupling, but for the values that name the coupling", "program": "our DFT code", "known_error": "In our tests on six semiconductors with 4f electrons in the core, HSE06's gap was narrower than the measured one, mostly an edge of absorption, by 0.35 eV on average and by up to 0.6."}, "notes": ["Real 4f levels can lie within the gap, and absorb light below it.", "Coordinates of k are in the reciprocal axes of the conventional cell.", "The remaining notes are on the crystal's structure and ground state.", "Nd and Pm are calculated as trivalent, with their 4f electrons held in the core, so those moments and levels are left out. Their PAW files are pslibrary's, regenerated with an added f projector that was set by agreement with VASP.", "The ground state's values with spin–orbit coupling are our DFT code's without it, plus the changes that VASP finds in r²SCAN, since our DFT code can't add it with our PAW files that hold 4f electrons in the core."], "caution": "The crystal's structure or ground state is in some doubt; see the notes after the results.", "values": {"band_gap_eV": 1.86, "gap_type": "direct", "valence_top_at": "Γ", "conduction_bottom_at": "Γ", "least_direct_gap_eV": 1.86, "band_gap_with_spin_orbit_eV": 1.57, "least_direct_gap_with_spin_orbit_eV": 1.57}, "structure": {"cell": {"a": 7.914, "b": 4.569, "c": 8.529, "beta": 108.01}, "sites": [["K", "1a", 0, 0, 0], ["K", "1e", 0.5, 0.5, 0], ["Nd", "1f", 0, 0.5, 0.5], ["Pm", "1g", 0.5, 0, 0.5], ["Te", "2m", 0.2408, 0, 0.7182], ["Te", "2n", 0.2623, 0.5, 0.2826]], "relaxed_in": "r²SCAN+rVV10", "starting_structure": "a calculated one from the Alexandria database"}, "ground_state": {"method": "r²SCAN+rVV10", "program": "our DFT code", "energy_above_hull_meV_per_atom": 0, "band_gap_eV": 1.49, "band_gap_with_spin_orbit_eV": 1.2, "magnetic_order_without_4f_moments": "none"}, "notes_on_the_results": {"notes": ["The conduction bands are as low at the zone-boundary point k = (0.5, 0.5, −0.5), to within 0.01 eV.", "The gap with spin–orbit coupling is HSE06's, less the 0.29 eV that the coupling takes from the gap in VASP's r²SCAN on this structure. That is only an estimate, and may be too wide, since VASP's band edges weren't searched for. The least direct gap with it is estimated in the same way. The coupling can't be added in our DFT code, since our PAW files with 4f electrons in the core are only scalar-relativistic.", "The remaining notes are on the crystal's structure and ground state.", "The ground state's band edges weren't searched for again with spin–orbit coupling, so its gap with that may be too wide."]}, "run_times": {"this_property": ["Our DFT code, HSE06 single point with band energies (8 atoms, 54 k-points, bands at 3 k-points): 2.9 min on 16 vCPUs (Intel Xeon)."]}}